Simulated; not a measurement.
{"formula": "C10H10N4", "space_group": "P-1", "property": "electric field gradients and quadrupole couplings", "method": {"name": "r²SCAN+rVV10", "program": "dft", "known_error": "In our tests on 74 crystals, 83 quadrupole couplings of various elements lay typically 10% from the measured ones, and within 25% four times in five, though small ones can be far off."}, "notes": ["The gradients are for atoms at rest. Vzz is the tensor's principal value of largest size. A coupling is the size of eQVzz/h, for the isotope's tabulated quadrupole moment Q (Stone, IAEA, INDC(NDS)-0833, 2021). A site's number counts its element's sites in the structure's order.", "Our tests had no ²H, and no ¹⁴N in a molecule. Where water or a CH₃, NH₃ or NH₄ group turns, a measured coupling is an average, and can be far smaller.", "The remaining notes are on the crystal's structure and ground state.", "In a crystal of molecules, the gap in r²SCAN+rVV10 was typically 35 to 45% narrower than by G₀W₀ in our tests."], "values": {"sites": {"C1": {"Vzz_1e21_V_per_m2": 3.01, "asymmetry": 0.51}, "C2": {"Vzz_1e21_V_per_m2": 2.39, "asymmetry": 0.5}, "C3": {"Vzz_1e21_V_per_m2": 3.17, "asymmetry": 0.52}, "C4": {"Vzz_1e21_V_per_m2": 2.94, "asymmetry": 0.58}, "C5": {"Vzz_1e21_V_per_m2": 0.85, "asymmetry": 0.16}, "H1": {"Vzz_1e21_V_per_m2": 2.81, "asymmetry": 0.05, "isotope": "2H", "quadrupole_coupling_size_MHz": 0.194, "highest_NQR_line_MHz": 0.148}, "H2": {"Vzz_1e21_V_per_m2": 2.74, "asymmetry": 0.05, "isotope": "2H", "quadrupole_coupling_size_MHz": 0.189, "highest_NQR_line_MHz": 0.144}, "H3": {"Vzz_1e21_V_per_m2": 2.81, "asymmetry": 0.04, "isotope": "2H", "quadrupole_coupling_size_MHz": 0.194, "highest_NQR_line_MHz": 0.148}, "H4": {"Vzz_1e21_V_per_m2": 2.67, "asymmetry": 0.09, "isotope": "2H", "quadrupole_coupling_size_MHz": 0.185, "highest_NQR_line_MHz": 0.143}, "H5": {"Vzz_1e21_V_per_m2": 2.68, "asymmetry": 0.03, "isotope": "2H", "quadrupole_coupling_size_MHz": 0.185, "highest_NQR_line_MHz": 0.14}, "N1": {"Vzz_1e21_V_per_m2": -10.3, "asymmetry": 0.42, "Vzz_axis": "at 59° to its shortest bond (to C)", "isotope": "14N", "quadrupole_coupling_size_MHz": 5.1, "highest_NQR_line_MHz": 4.37}, "N2": {"Vzz_1e21_V_per_m2": -10.3, "asymmetry": 0.43, "Vzz_axis": "at 58° to its shortest bond (to C)", "isotope": "14N", "quadrupole_coupling_size_MHz": 5.1, "highest_NQR_line_MHz": 4.38}}}, "structure": {"cell": {"a": 3.783, "b": 5.845, "c": 9.887, "alpha": 102.71, "beta": 90.64, "gamma": 94.36}, "sites": [["C", "2i", -0.0094, 0.4216, 0.3035], ["C", "2i", 0.0574, 0.4563, 0.5603], ["C", "2i", 0.2507, 0.2906, 0.7816], ["C", "2i", 0.3035, 0.1714, 0.6452], ["C", "2i", 0.3586, 0.1965, 0.9028], ["H", "2i", 0.1116, 0.2552, 0.284], ["H", "2i", 0.1507, 0.2125, 0.9793], ["H", "2i", 0.4194, 0.0131, 0.871], ["H", "2i", 0.4286, 0.0061, 0.6241], ["H", "2i", 0.4065, 0.6999, 0.0444], ["N", "2i", 0.1056, 0.4976, 0.8057], ["N", "2i", 0.2112, 0.2533, 0.5361]], "relaxed_in": "r²SCAN+rVV10", "starting_structure": "a measured one from the Crystallography Open Database"}, "ground_state": {"method": "r²SCAN+rVV10", "program": "dft", "energy_above_hull_meV_per_atom": 209, "magnetic_order": "none"}, "notes_on_the_results": {"notes": ["By Löwdin's projections, N1's p orbital along the axis of Vzz holds 1.62 electrons, and the two across it 1.12 each on average; N2's p orbital along the axis of Vzz holds 1.62 electrons, and the two across it 1.12 each on average. These counts move charge from anions to cations, so they compare only between sites with like neighbours, and to about 0.03 electron. In our tests such counts followed large changes of a gradient, but not always those of about 10%.", "The remaining notes are on the crystal's structure and ground state.", "Its volume ends 8% smaller than in the measured structure from which it began. The calculation leaves out thermal and zero-point expansion."]}, "run_times": {"this_property": ["r²SCAN+rVV10 single point with electric field gradients (24 atoms, 210 k-points): 8 s on 16 vCPUs (AMD EPYC).", "r²SCAN+rVV10 single point (24 atoms, 210 k-points): 12 s on 16 vCPUs (AMD EPYC).", "Together these used 5.3 vCPU-minutes."]}}